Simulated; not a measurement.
{"formula": "MgGa3Sn", "space_group": "Pmmn", "property": "orbital make-up of the electronic states", "method": {"name": "r²SCAN, with Löwdin's projections of the states", "program": "our DFT code", "known_error": "In our tests on 61 crystals, our DFT code and VASP agreed within 0.05 eV on a centre and 1 point on a share nine times in ten, but another choice of orbitals often changes a share by 10 to 60% of itself, and typically moves a centre by 0.1 eV, or by 0.3 for an early metal's d and 0.7 for a metal's p."}, "notes": ["Our DFT code projects the states on free atoms' orbitals, made orthogonal by Löwdin's method, and our own script averages over energy, so counts and shares are approximate.", "A shell's centre is the mean energy of the middle 80% of its filled states, over all its element's atoms, and its marks are the means around their 10% and 90% points. Its count includes its share of the bonds, so a formally empty shell has one too.", "Energies are from the Fermi level, and states are counted down to −17 eV. A shell may have gaps between its marks, so its centre is a mean and needn't be a level. Weight in a distant band can pull a mark far out, and the centre too.", "Densities of states are of both spins, and are converged to about 5%, except beside narrow peaks and in dips. Those at the Fermi level are averaged over about 0.1 eV, so beside a steep edge they take in its tail.", "The rest of the states lies in shells that aren't named, such as most elements' outer s, or in no orbital, as between the atoms. Most metals' empty p shells aren't projected on, so their neighbours' counts and shares take in part of that weight.", "These states are calculated without spin–orbit coupling, which would split Sn 5p.", "The remaining notes are on the crystal's structure and ground state.", "r²SCAN puts grey tin, the reference for Sn, about 0.1 eV per atom too far below white tin, the metal (against the real difference in Mehl et al., arXiv:2010.07168). So a metal's formation energy can be about 0.1 eV too high for each Sn atom, as our fit to measured intermetallics also finds, with a wide scatter. That changes its energy above the hull only where elemental Sn is a competing phase."], "caution": "The crystal's structure or ground state is in some doubt; see the notes after the results.", "values": {"filled_shells": {"Ga 4s": {"electrons_per_atom": 1.3, "centre_eV": -5.9, "lower_mark_eV": -10.1, "upper_mark_eV": -1.4}, "Ga 4p": {"electrons_per_atom": 2.2, "centre_eV": -3.86, "lower_mark_eV": -8.7, "upper_mark_eV": -0.7}, "Sn 5s": {"electrons_per_atom": 1.6, "centre_eV": -6.48, "lower_mark_eV": -9.9, "upper_mark_eV": -1.7}, "Sn 5p": {"electrons_per_atom": 2.3, "centre_eV": -3.14, "lower_mark_eV": -8.0, "upper_mark_eV": -0.6}}, "states_at_the_fermi_level_per_eV_per_atom": 0.39, "mean_states_per_eV_per_atom_in_ranges_from_the_fermi_level": {"−1.5 to 0 eV": 0.37, "−0.3 to 0 eV": 0.38, "0 to 0.3 eV": 0.36, "0 to 1.5 eV": 0.43}, "shares_at_the_fermi_level_percent": {"Ga 4p": 45, "Sn 5p": 23, "Ga 4s": 17, "Sn 5s": 5, "the rest": 11}, "states_at_the_fermi_level_per_eV_per_atom_of_its_element": {"Ga 4s": 0.11, "Ga 4p": 0.29, "Sn 5s": 0.097, "Sn 5p": 0.43}}, "structure": {"origin_choice": 2, "cell": {"a": 4.06, "b": 6.499, "c": 7.944}, "sites": [["Mg", "2a", 0.25, 0.25, 0.1623], ["Ga", "2b", 0.25, 0.75, 0.0909], ["Ga", "4e", 0.25, 0.0444, 0.7616], ["Sn", "2b", 0.25, 0.75, 0.4933]], "relaxed_in": "r²SCAN", "starting_structure": "a calculated one from the Alexandria database"}, "ground_state": {"method": "r²SCAN", "program": "our DFT code", "energy_above_hull_meV_per_atom": 183, "magnetic_order": "none"}, "notes_on_the_results": {"notes": ["Within 1.5 eV of the Fermi level the density of states, per eV and atom and averaged over about 0.1 eV, is highest (0.50) at +1.05 eV. Within 1.5 eV of the Fermi level it is lowest (0.32) at −0.40 eV.", "The remaining notes are on the crystal's structure and ground state.", "The crystal's relaxation moved far from the starting structure."]}, "run_times": {"this_property": ["Our DFT code, r²SCAN single point with density of states (10 atoms, 270 k-points, 1,440-point k-mesh for the density of states): 31 s on 16 vCPUs (Intel Xeon)."]}}